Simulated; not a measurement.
{"formula": "InGaO3", "space_group": "R-3", "property": "point defect", "of": {"defect": "F on O's site"}, "method": {"name": "r²SCAN supercell at one k-point, searched from several starting structures in PBEsol, corrected for its size, and set against HSE06's band edges", "program": "VASP 6.6.1, with our DFT code for the band edges and the permittivity, and pydefect 0.10.1 for the correction", "known_error": "Twenty donors' levels were 0.15 eV from measured ones on average, but the seven deeper than 0.1 eV were 0.4 off and the worst 1.4; formation energies were 0.5 eV off for Schottky and Frenkel pairs, nearly all in halides, and a like calculation of neutral oxygen vacancies was 0.8 eV off."}, "notes": ["Charges from +1 to −1 were calculated, in a supercell of 80 atoms whose images lie 10.5 Å apart. There, at one mean-value k-point, away from Γ, VASP relaxed eight defect structures with PBEsol, and then, with r²SCAN, the best at each charge that the defect held. A relaxation stops, often at its first step in the second functional, once it is predicted to gain under 4 meV more in the first or 8 meV in the second, and that gain is counted. One that runs out of steps may have up to 50 meV left. The size correction (after Kumagai and Oba) uses a static permittivity of 12.1 to 16.2 by axis.", "The remaining notes are on the crystal's structure and ground state.", "The gap of an oxide of Zn, Cd, In or tetravalent Sn in r²SCAN is often half the real one."], "caution": "Some of these results are doubtful; see the notes after them.", "structure": {"cell": {"a": 5.226, "c": 14.113}, "sites": [["In", "6c", 0, 0, 0.1382], ["Ga", "6c", 0, 0, 0.3504], ["O", "18f", 0.0223, 0.3797, 0.9216]], "relaxed_in": "r²SCAN", "starting_structure": "a calculated one from the Alexandria database"}, "values": {"host_band_gap_eV": 3.42, "stable_charges": [1, 0], "transition_levels": [{"charges": "+1/0", "above_valence_band_eV": 3.4, "below_conduction_band_eV": 0.02, "kind": "shallow donor"}], "formation_energy_with_fermi_level_at_valence_band_top_eV": {"+1": -2.96, "0": 0.44}, "formation_energy_with_fermi_level_in_mid_gap_eV": -1.25, "growth_for_these_energies": {"favours_the_defect": "most", "chemical_potentials_from_elements_at_0_K_eV": {"F": -3.82, "O": -3.07}, "in_equilibrium_with": ["the phases into which the crystal would decompose, in its place", "solid Ga₂O₃ from the Materials Project", "solid InO from Alexandria", "solid InOF from the Materials Project"]}}, "ground_state": {"method": "r²SCAN", "program": "our DFT code", "energy_above_hull_meV_per_atom": 44, "magnetic_order": "none"}, "notes_on_the_results": {"notes": ["Aligned by the mean electrostatic potential, HSE06's valence-band top lies 0.77 eV below r²SCAN's, and its conduction-band bottom 0.21 eV above r²SCAN's, whose gap is 2.44 eV with the supercell's settings. Unless it is said below, a deep level stays put while those edges move, so its depth changes by that edge's shift.", "The level (+1/0) is shallow: no deeper state of its electron was found by a search that began in PBEsol, and a hydrogen-like model with a calculated band mass of 0.22 free-electron masses binds it by roughly 0.017 eV.", "At a charge of +1, it has 2 Ga at 2.08 to 2.29 Å and 2 In at 2.19 to 2.42 Å, where O had 2 Ga at 1.95 to 2.07 Å and 2 In at 2.11 to 2.27 Å.", "These energies put the crystal 42 meV per atom above its competing phases of other formulas, so it is taken as level with them, which narrows the chemical potentials' range or fixes them.", "At a charge of −1 the extra electrons spread widely from each of the search's usual starting structures that settled in PBEsol, whose conduction band lies too low. So four distorted starting structures were relaxed again at a k-point where that band lies 1.01 eV higher. None gave a settled structure with those electrons localised in the gap. A DX centre isn't ruled out.", "F₂ and O₂ are taken as no richer than at 1000 K and 1 bar, and all else is at 0 K. With the Fermi level less than 2.96 eV above the valence-band top its energy is below zero, so it would form until it had pushed the Fermi level back.", "Only the nearest neighbours are listed, so longer bonds may be left out. HSE06 often makes so wide a gap too narrow, by a few tenths of an eV or, in the widest, by over 2 eV, so levels may lie further from one edge or both than is given, and one just inside the true gap may be missed. The edges' error also passes into the formation energies of charged states, and of those with a shallow or localised carrier.", "The remaining notes are on the crystal's structure and ground state.", "The crystal lies 44 meV per atom above another structure of this formula, a measured one (COD 4031807) in space group P6_3/mmc."]}, "run_times": {"this_property": ["Our DFT code, r²SCAN single point (10 atoms, 98 k-points): 7 s on 4 vCPUs (AMD EPYC).", "Our DFT code, HSE06 single point with band energies (10 atoms, 98 k-points, bands at 3 k-points): 50 s on 16 vCPUs (AMD EPYC).", "Our DFT code, r²SCAN single point with band energies (10 atoms, 196 k-points, bands at 4 k-points): 9 s on 4 vCPUs (AMD EPYC).", "Our DFT code, r²SCAN DFPT Γ-point phonons, permittivity and Born charges with their ground state (10 atoms, 5×5×5 k-mesh, further k-points of its own for the field's response): 31 s on 16 vCPUs (AMD EPYC).", "pydefect, finite-size charge corrections, 7 runs: 2 s each on 4 vCPUs (AMD EPYC), summing to 14 s.", "Its runs, timed or not, include those on the perfect crystal, and any on an element, but not those behind its hull of competing phases."]}}